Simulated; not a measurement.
{"formula": "La2ZnPdO6", "space_group": "P2_1/c", "property": "Seebeck coefficient against doping and temperature", "of": {"carriers": "holes"}, "method": {"name": "Boltzmann equation at a constant relaxation time, on r²SCAN's bands with spin–orbit coupling", "program": "The DFT code and BoltzTraP2 26.3.1", "known_error": "In our only tests with gaps over 1 eV in r²SCAN, on three oxides and TiCoSb, whose gaps reach 2.2 eV, it fell short of all 14 measured coefficients, typically by a third."}, "notes": ["BoltzTraP2 interpolated the bands from 171 k-points that symmetry leaves distinct, and misses further points near the edges by about 1 meV.", "Each mass is that of one parabolic band with as many holes and the same conductivity or Seebeck coefficient.", "The values without an axis are for grains of all orientations side by side. In so low a symmetry the axes are the conductivity's principal ones, which are found anew at each doping and temperature.", "While one sign of carrier conducts, the coefficient depends on how the relaxation time changes with energy, and not on its length. The second set of values has scattering in proportion to the density of states, which in doped crystals missed measurements by more, nearly always falling short, and sometimes had the wrong sign.", "Doping only moves the Fermi level in the static crystal's bands, which is crude at 10²¹ per cm³. Phonon drag and polarons are left out, and whether the crystal can be so doped or so heated isn't calculated.", "The remaining notes are on the crystal's structure and ground state.", "The gap of an oxide of Zn, Cd, In or tetravalent Sn in r²SCAN is often half the real one."], "caution": "Some of these results are doubtful; see the notes after them.", "values": {"net_doping_per_cm3": [1e+18, 1e+19, 1e+20, 1e+21], "seebeck_coefficient_microvolt_per_K": {"300 K": [649, 452, 264, 125], "600 K": [765, 567, 370, 184], "900 K": [811, 618, 420, 225]}, "seebeck_coefficient_with_scattering_by_density_of_states_microvolt_per_K": {"300 K": [552, 355, 166, 32], "600 K": [670, 472, 276, 99], "900 K": [729, 540, 342, 153]}, "seebeck_coefficient_by_axis_microvolt_per_K": {"best conducting": {"300 K": [650, 452, 264, 119], "600 K": [759, 561, 364, 176], "900 K": [804, 609, 411, 216]}, "second": {"300 K": [667, 470, 283, 138], "600 K": [775, 577, 380, 189], "900 K": [815, 621, 423, 227]}, "third": {"300 K": [620, 423, 235, 115], "600 K": [758, 560, 365, 190], "900 K": [819, 629, 432, 242]}}, "conductivity_over_relaxation_time_1e18_per_ohm_m_s": {"300 K": [0.0088, 0.087, 0.84, 6.8], "600 K": [0.0056, 0.056, 0.55, 4.8], "900 K": [0.0038, 0.037, 0.37, 3.4]}, "conductivity_over_relaxation_time_by_axis_1e18_per_ohm_m_s": {"best conducting": {"300 K": [0.012, 0.12, 1.1, 9.0], "600 K": [0.0072, 0.072, 0.71, 6.1], "900 K": [0.0047, 0.047, 0.46, 4.2]}, "second": {"300 K": [0.0087, 0.087, 0.86, 7.9], "600 K": [0.0063, 0.063, 0.62, 5.6], "900 K": [0.0044, 0.044, 0.43, 4.0]}, "third": {"300 K": [0.0059, 0.059, 0.54, 3.4], "600 K": [0.0032, 0.032, 0.31, 2.6], "900 K": [0.0022, 0.022, 0.22, 2.0]}}, "undoped_seebeck_coefficient_microvolt_per_K": {"900 K": -700}, "undoped_seebeck_coefficient_with_scattering_by_density_of_states_microvolt_per_K": {"900 K": -833}, "undoped_seebeck_coefficient_by_axis_microvolt_per_K": {"best conducting": {"900 K": -678}, "second": {"900 K": -727}, "third": {"900 K": -699}}, "undoped_conductivity_over_relaxation_time_1e18_per_ohm_m_s": {"900 K": 0.00046}, "undoped_conductivity_over_relaxation_time_by_axis_1e18_per_ohm_m_s": {"best conducting": {"900 K": 0.00052}, "second": {"900 K": 0.00045}, "third": {"900 K": 0.00043}}, "undoped_carriers_of_each_sign_per_cm3": {"900 K": 2.2e+16}, "fermi_level_below_the_valence_band_top_eV": {"300 K": [-0.13, -0.07, 0.0, 0.09], "600 K": [-0.33, -0.21, -0.09, 0.04], "900 K": [-0.57, -0.39, -0.21, -0.02]}, "conductivity_mass_in_electron_masses": {"300 K": [3.2, 3.2, 3.4, 4.2], "600 K": [5.0, 5.1, 5.1, 5.9], "900 K": [7.5, 7.5, 7.6, 8.4]}, "seebeck_mass_in_electron_masses": {"300 K": [3.3, 3.4, 3.5, 4.8], "600 K": [4.1, 4.1, 4.1, 4.2], "900 K": [4.0, 4.0, 4.0, 4.0]}, "highest_power_factor_over_relaxation_time_1e10_W_per_m_K2_s": {"300 K": 11, "600 K": 16, "900 K": 17}, "doping_at_that_power_factor_per_cm3": {"300 K": 1e+21, "600 K": 1e+21, "900 K": 1e+21}, "seebeck_coefficient_at_that_power_factor_microvolt_per_K": {"300 K": 125, "600 K": 184, "900 K": 225}, "gap_of_these_bands_eV": 1.65}, "structure": {"cell": {"a": 5.583, "b": 5.652, "c": 9.673, "beta": 125.22}, "sites": [["La", "4e", 0.2594, 0.0451, 0.7496], ["Zn", "2a", 0, 0, 0], ["Pd", "2d", 0.5, 0, 0.5], ["O", "4e", 0.169, 0.0186, 0.253], ["O", "4e", 0.2573, 0.7064, 0.0448], ["O", "4e", 0.3409, 0.213, 0.0456]], "relaxed_in": "r²SCAN", "starting_structure": "a calculated one from the Alexandria database"}, "ground_state": {"method": "r²SCAN", "program": "dft", "energy_above_hull_meV_per_atom": 0, "magnetic_order": "none"}, "notes_on_the_results": {"notes": ["The bands have a gap of 1.65 eV, against a gap of 1.69 eV without spin–orbit coupling. r²SCAN puts empty f bands too low and filled ones too high, so these results would be unreliable if the narrow f bands of La lay near a band edge, which this calculation doesn't tell.", "Within 0.3 eV of their top, the valence bands have maxima at the zone-boundary point k = (0.5, 0.5, −0.5) (one valley), at the zone-boundary point k = (0.5, 0.5, −0.5) (one valley, 0.08 eV lower), at Γ (one valley, 0.11 eV lower) and at a point near k = (0.32, 0.29, −0.13) (4 valleys, 0.28 eV lower). Here k is in the reciprocal axes of the conventional cell. Valleys with a barrier of under 15 meV between them count as one.", "The undoped values hang on the gap, and the coefficient above all on the assumption that electrons and holes have the same relaxation time. At 900 K they hold only for a perfect crystal, since a real one's defects can outnumber so few carriers. At 900 K the coefficient can be tens of μV/K off, since the sums count no state over 18 kT from the Fermi level. At 300 and 600 K the gap is too wide for the sums to give them.", "The highest power factor is sought among the dopings of 10¹⁷ to 10²¹ per cm³ that give the coefficient the carriers' own sign, and leave the Fermi level within 0.5 eV of the gap. At 300, 600 and 900 K it is still rising at one of those limits."]}, "run_times": {"this_property": ["r²SCAN+SOC single point with band energies, 2 runs (20 atoms, 36 k-points): 34 s (bands at 48 k-points) and 82 s (bands at 155 k-points) on 16 vCPUs (AMD EPYC).", "BoltzTraP2, band interpolation and Boltzmann transport (20 atoms, 16 bands, 171 irreducible k-points): 5 s on 4 vCPUs (AMD EPYC).", "BoltzTraP2, band interpolation and search for valleys (20 atoms, 16 bands, 171 irreducible k-points): 3 s on 4 vCPUs (AMD EPYC).", "Together these used 31 vCPU-minutes."]}}